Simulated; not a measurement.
{"formula": "TlLa2CuSe4", "space_group": "Cmcm", "property": "relaxed structure and formation energy", "method": {"name": "r²SCAN+rVV10", "program": "our DFT code"}, "notes": ["A learned potential took the relaxation's first steps, and DFT finished it. No distortion of lower symmetry was looked for, except any that an order of spins or orbitals brings, so the crystal may be unstable against one.", "The values with spin–orbit coupling rest on a further run, with no atom moved. All the others leave it out. In our tests on six compounds, our DFT code and VASP differed by 0.01 eV per atom on average in the coupling's effect on the formation energy.", "The hull is built from a list of measured and predicted phases of these elements, in the same method. Most of those were relaxed by a learned potential and then loosely by DFT, which in a few left the potential's cell as it was.", "In our tests the cohesive energies of 22 transition metals missed by 0.4 eV per atom on average, and a compound carries its elements' errors in proportion.", "Without spin–orbit coupling, which lowers free atoms of Tl, Pb, Bi and Po, the cohesive energy is too high.", "A label such as Se1 counts that element's sites, in the structure's order.", "Our list of phases has no other structure of this formula, so none was compared.", "r²SCAN+rVV10 puts Cu's and Ag's filled d levels too high, so such a compound's gap is typically 0.6 to 1.1 eV too narrow, and can close."], "values": {"formation_energy_eV_per_atom": -1.581, "energy_above_hull_meV_per_atom": 20, "cohesive_energy_eV_per_atom": 4.8, "band_gap_eV": 1.11, "gap_is_direct": false, "least_direct_gap_eV": 1.33, "density_g_per_cm3": 6.32, "volume_Å3_per_atom": 28.31, "magnetic_order": "none", "formation_energy_with_spin_orbit_eV_per_atom": -1.56, "band_gap_with_spin_orbit_eV": 1.1, "least_direct_gap_with_spin_orbit_eV": 1.31, "dimensions_of_bonding": 3, "is_polar": false, "nearest_neighbours_Å": {"Cu–Se": 2.46, "La–Se": 2.91, "Tl–Se": 3.31}, "neighbours": {"Tl": "6 Se (2 at 3.31 and 4 at 3.41 Å) [distorted TlSe₆ trigonal prism; 2 more Se at 3.98 Å]", "La": "6 Se at 2.91 to 3.04 Å [LaSe₆ octahedron, angles 86 to 94°]", "Cu": "4 Se (2 at 2.46 and 2 at 2.53 Å) [CuSe₄ tetrahedron, angles 103 to 115°]", "Se1": "4 La at 3.04 Å", "Se2": "2 Cu at 2.53 Å (115° apart), 2 La at 2.91 Å and 2 Tl at 3.31 Å", "Se3": "1 Cu at 2.46 Å, 3 La (2 at 2.97 and 1 at 3.02 Å) and 2 Tl at 3.41 Å"}, "shortest_distances_of_other_pairs_Å": {"La–Cu": 3.49, "Tl–Cu": 3.9}, "lowest_mixture_of_other_formulas": [{"formula": "TlLa5Se8", "space_group": "I-4", "share_of_atoms": 0.583, "formation_energy_eV_per_atom": -2.163, "structure_is_from": "the Materials Project"}, {"formula": "TlCu2Se2", "space_group": "I4/mmm", "share_of_atoms": 0.208, "formation_energy_eV_per_atom": -0.312, "structure_is_from": "the Materials Project"}, {"formula": "TlLaSe2", "space_group": "R-3m", "share_of_atoms": 0.167, "formation_energy_eV_per_atom": -1.645, "structure_is_by_analogy": true}, {"formula": "Cu", "share_of_atoms": 0.042}], "energy_above_that_mixture_meV_per_atom": 20}, "structure": {"cell": {"a": 4.259, "b": 14.547, "c": 14.625}, "sites": [["Tl", "4c", 0, 0.1078, 0.25], ["La", "8f", 0, 0.365, 0.0626], ["Cu", "4c", 0, 0.8396, 0.25], ["Se", "4a", 0, 0, 0], ["Se", "4c", 0, 0.4333, 0.25], ["Se", "8f", 0, 0.2657, 0.6187]], "relaxed_in": "r²SCAN+rVV10", "before_relaxation": {"source": "a calculated one from the Open Quantum Materials Database", "space_group": "Cmcm", "cell": {"a": 4.295, "b": 14.701, "c": 14.772}, "sites": [["Tl", "4c", 0, 0.1066, 0.25], ["La", "8f", 0, 0.365, 0.0629], ["Cu", "4c", 0, 0.839, 0.25], ["Se", "4a", 0, 0, 0], ["Se", "4c", 0, 0.4314, 0.25], ["Se", "8f", 0, 0.2649, 0.6169]]}}, "notes_on_the_results": {"notes": ["Through its 6 Se, Tl shares faces with 2 Tl, edges with 2 La and 3 Cu, and corners with 12 La and 2 Cu. Through its 6 Se, La shares edges with 1 Tl, 5 La and 2 Cu, and corners with 6 Tl, 3 La (La–Se–La 140 to 180°) and 1 Cu. Through its 4 Se, Cu shares edges with 3 Tl and 4 La, and corners with 2 Tl, 2 La and 2 Cu (Cu–Se–Cu 115°).", "The formation energy is relative to hcp Tl, double hcp La, fcc Cu and trigonal Se.", "No moments survive from a start with parallel spins.", "The band gap is indirect, from Γ to the zone-boundary point k = (0, 1, 0). The least direct gap lies at the zone-boundary point k = (0, 1, 0). Here k is in the reciprocal axes of the conventional cell."], "on_the_method": {"known_error": "On compounds with a large volume per atom in our tests, it missed measured formation enthalpies by 0.06 eV per atom and volumes by 1.7% on average. Its competing phases and elements may have used any of our builds. Put on one zero, their energies agreed within 0.13 meV per atom in nine of ten, but about one magnetic run in fifty ended in another state."}}, "run_times": {"relaxation_and_ground_state": ["The learned potential PET-MAD, first guess at the structure, which DFT may not use (16 atoms): 13 s on 4 vCPUs (AMD EPYC).", "Our DFT code, r²SCAN+rVV10 single point, 2 runs (16 atoms): 6 s (12 k-points) and 16 s (24 k-points, spin-polarised) on 4 vCPUs (AMD EPYC).", "Our DFT code, r²SCAN+rVV10 relaxation, 2 runs (16 atoms): 9 s (24 k-points, 8 steps) and 14 s (80 k-points, 2 steps) on 16 vCPUs.", "Our DFT code, r²SCAN+rVV10 single point with band energies (16 atoms, 24 k-points, bands at 60 k-points): 10 s on 16 vCPUs (AMD EPYC).", "Our DFT code, r²SCAN+rVV10 single point with band energies (16 atoms, 24 k-points, bands at 10 k-points): 12 s on 4 vCPUs (AMD EPYC).", "Our DFT code, r²SCAN+rVV10+SOC single point with band energies (16 atoms, 12 k-points, bands at 10 k-points): 25 s on 16 vCPUs (Intel Xeon).", "Together these used 19 vCPU-minutes."]}}